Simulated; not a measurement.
{"formula": "Cm4Se7S", "space_group": "P1", "property": "relaxed structure and formation energy", "method": {"name": "r²SCAN", "program": "dft", "known_error": "On compounds of Pa to Cm in our tests, with or without rVV10, it missed over 50 measured formation enthalpies by 0.07 to 0.08 eV per atom and 147 volumes by 2.2% on average."}, "notes": ["DFT took every step of the relaxation. No distortion of lower symmetry was looked for, except any that an order of spins or orbitals brings, so the crystal may be unstable against one.", "The values with spin–orbit coupling rest on a further run, with no atom moved and the spins started along c. All the others leave it out. With Pa to Cm we haven't tested the coupling's effect on the formation energy against measurement, and it can differ much between functionals and between programs.", "The hull is built from a list of measured and predicted phases of these elements, in the same method. Most of those were relaxed by a learned potential and then loosely by DFT, which in a few left the potential's cell as it was.", "In our tests the cohesive energies of Th to Cm missed by up to 1 eV per atom.", "The density takes Cm's mass number as 247.", "A label such as Cm1 counts that element's sites, in the structure's order.", "Our list of phases has no other structure of this formula, so none was compared.", "Nearly all the compounds of Cm from which the hull is built are copies of like elements' compounds, so a missing competing phase is likelier than usual.", "Curium has no stable isotope, so this crystal is radioactive.", "Its gap is called direct or indirect in the zone of the magnetic cell, which is twice as large as the crystal's primitive cell and folds its bands.", "r²SCAN can choose the wrong magnetic order, or give one to a crystal that really has none."], "caution": "Some of these results are doubtful; see the notes after them.", "structure": {"cell": {"a": 4.13, "b": 8.326, "c": 8.355, "alpha": 90.15, "beta": 90.03, "gamma": 89.95}, "sites": [["Cm", "1a", 0, 0, 0], ["Cm", "1a", 0.0499, 0.4997, 0.0101], ["Cm", "1a", 0.4845, 0.7613, 0.5611], ["Cm", "1a", 0.5605, 0.249, 0.5601], ["Se", "1a", 0.0313, 0.5016, 0.6524], ["Se", "1a", 0.0909, 0.2445, 0.2868], ["Se", "1a", 0.4599, 0.0077, 0.2802], ["Se", "1a", 0.5145, 0.753, 0.9146], ["Se", "1a", 0.5306, 0.2513, 0.9145], ["Se", "1a", 0.583, 0.5099, 0.2829], ["Se", "1a", 0.951, 0.7474, 0.2862], ["S", "1a", 0.0114, 0.0008, 0.6511]], "relaxed_in": "r²SCAN", "before_relaxation": {"source": "a guess, made by putting other elements into another crystal's structure, with its cell estimated from like compounds, by learned potentials and a fit to DFT's volumes", "space_group": "P1", "cell": {"a": 4.121, "b": 8.247, "c": 8.381, "alpha": 90.12, "beta": 90.03, "gamma": 90}, "sites": [["Cm", "1a", 0, 0, 0], ["Cm", "1a", 0.0293, 0.4997, 0.009], ["Cm", "1a", 0.4851, 0.7578, 0.5595], ["Cm", "1a", 0.5413, 0.2448, 0.5591], ["Se", "1a", 0.0171, 0.5002, 0.651], ["Se", "1a", 0.0759, 0.2456, 0.2836], ["Se", "1a", 0.4699, 0.0033, 0.2788], ["Se", "1a", 0.5092, 0.751, 0.9125], ["Se", "1a", 0.5188, 0.2506, 0.9126], ["Se", "1a", 0.5549, 0.5049, 0.2826], ["Se", "1a", 0.9488, 0.7483, 0.2833], ["S", "1a", 0.0098, 0.0003, 0.6496]]}}, "values": {"formation_energy_eV_per_atom": -1.769, "energy_above_hull_meV_per_atom": 8, "cohesive_energy_eV_per_atom": 4.75, "band_gap_eV": 0.38, "gap_is_direct": false, "least_direct_gap_eV": 1.16, "density_g_per_cm3": 9.09, "volume_Å3_per_atom": 23.94, "magnetic_order": "antiferromagnetic", "kind_of_order_is_decided_in_this_method": true, "net_moment_μB_per_formula_unit": 0.0, "formation_energy_with_spin_orbit_eV_per_atom": -1.743, "band_gap_with_spin_orbit_eV": 0.35, "dimensions_of_bonding": 3, "is_polar": true, "nearest_neighbours_Å": {"Se–Se": 2.49, "Cm–S": 2.88, "Cm–Se": 2.94}, "neighbours": {"Cm1": "1 S at 2.92 Å and 8 Se at 2.94 to 3.23 Å", "Cm2": "9 Se at 2.96 to 3.17 Å", "Cm3 and Cm4": "2 S at 2.88 to 3.16 Å and 7 Se at 2.96 to 3.22 Å", "Se1": "5 Cm at 2.96 to 3.22 Å", "Se2 and Se6": "1 Se at 2.49 Å and 4 Cm at 2.99 to 3.18 Å", "Se3 and Se7": "3 Se (1 at 2.49 and 2 at 2.97 to 3.02 Å) and 4 Cm at 3.00 to 3.23 Å", "Se4 and Se5": "5 Cm at 2.94 to 3.16 Å", "S": "5 Cm at 2.88 to 3.16 Å"}, "lowest_mixture_of_other_formulas": [{"formula": "Cm10Se19", "space_group": "P4_2/n", "share_of_atoms": 0.806, "formation_energy_eV_per_atom": -1.815, "structure_is_by_analogy": true}, {"formula": "Cm2S3", "space_group": "Pnma", "share_of_atoms": 0.139, "formation_energy_eV_per_atom": -2.266, "structure_is_by_analogy": true}, {"formula": "Se", "share_of_atoms": 0.056}], "energy_above_that_mixture_meV_per_atom": 8}, "notes_on_the_results": {"notes": ["Through its 8 Se and 1 S, Cm1 shares faces with 4 Cm, edges with 8 Cm, and corners with 4 Cm. Through its 9 Se, Cm2 shares faces with 4 Cm, edges with 8 Cm, and corners with 4 Cm. Through their 7 Se and 2 S, Cm3 and Cm4 each share faces with 4 Cm, edges with 8 Cm, and corners with 4 Cm.", "The formation energy is relative to antiferromagnetic distorted double hcp Cm, trigonal Se and orthorhombic S₈.", "The relaxed crystal is itself among the listed phases, one built by analogy with a form of La₄Se₇S.", "In r²SCAN, a gap as narrow as this crystal's is often half the real one, or less."]}, "run_times": {"relaxation_and_ground_state": ["r²SCAN single point (12 atoms, 32 k-points, spin-polarised): 5.0 min on 4 vCPUs (Intel Xeon).", "r²SCAN single point, 42 runs (spin-polarised): from 79 s (24 atoms, 72 k-points, light settings) to 21 min (24 atoms, 144 k-points) on 16 vCPUs, summing to 2.5 h.", "r²SCAN relaxation (12 atoms, 144 k-points, spin-polarised, 9 steps): 18 min on 16 vCPUs (Intel Xeon).", "r²SCAN single point with band energies, 5 runs (24 atoms, spin-polarised): from 3.5 min (24 k-points, bands at 14 k-points) to 25 min (144 k-points, bands at 123 k-points) on 16 vCPUs (Intel Xeon), summing to 79 min.", "r²SCAN+SOC single point with band energies (24 atoms, 24 k-points, bands at 14 k-points): 23 min on 16 vCPUs (Intel Xeon).", "Together these used 72 vCPU-hours."]}}